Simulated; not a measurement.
{"formula": "Zr2Mn3Ni", "space_group": "R-3m", "property": "optical response and colour of a metal", "method": {"name": "r²SCAN", "program": "dft", "known_error": "In our tests on 21 metals, its reflectance near 633 nm missed the measured one by 4 percentage points in the median, but by 19 to 28 in copper, TiN and AuAl₂, and in an earlier test by 38 in VN."}, "notes": ["The spectrum is that of independent particles, without local fields or spin–orbit coupling. The free electrons' damping isn't calculated, but taken as 0.1 eV. The transitions between bands are smeared by 0.1 eV, and their lifetimes, which would smooth peaks and dips, are left out.", "A reflectance is a flat surface's at normal incidence, and the colour is that of its mirror reflection in daylight. They and ε are means over polarisations. The film is free-standing and has that mean ε, and the sunlight is AM1.5G. The sphere is far smaller than the wavelength, and a value for a range is a mean over photon energy.", "These are the figures of the magnetic order that is given, and can change much with that order. The plasma energy and colour can be far off if the moments are false.", "The lowest plasmon is taken as the first energy at which ε₁ rises through zero with an ε₂ under 2, or under 5 if that zero is sharp. The strongest peak of energy loss can lie far higher. Over 8 eV ε₁ often grazes zero, so the plasmon can be many eV wide, and another zero could have counted. Its energy hasn't been tested against measurement.", "The remaining notes are on the crystal's structure and ground state.", "r²SCAN can give a metal moments that are too large, or that the real one lacks, and can choose the wrong order.", "r²SCAN's large moments on Mn made several metals' volumes over 5% too large in our tests."], "caution": "The crystal's structure or ground state is in some doubt; see the notes after the results.", "values": {"unscreened_plasma_energy_of_free_electrons_eV": 3.27, "least_unscreened_plasma_energy_over_polarisations_eV": 3.12, "polarisation_of_plasmon_and_onset": "along c", "lowest_plasmon_eV": 16.34, "interband_onset_eV": null, "reflectance_percent": {"450 nm": 52, "550 nm": 56, "633 nm": 55, "650 nm": 56}, "permittivity_at_633_nm": {"ε1": 0.54, "ε2": 22}, "interband_ε2": {"0.5 eV": 40, "0.75 eV": 45, "1 eV": 45, "1.25 eV": 35, "1.5 eV": 28, "2 eV": 22, "3 eV": 15, "5 eV": 9.1}, "colour_CIELAB": {"L*": 79, "a*": -2, "b*": 3, "C*": 4}, "sunlight_absorbed_by_an_opaque_piece_percent": 42, "daylight_through_a_10_nm_film_percent": 20, "width_of_hyperbolic_range_eV": 0.0, "absorption_of_a_small_sphere_in_water_um2_per_um3": {"400 to 700 nm": 14, "700 to 1350 nm": 4.4}, "mean_interband_ε2_from_800_to_2500_nm": 39}, "structure": {"cell": {"a": 5.222, "c": 12.182}, "sites": [["Zr", "6c", 0, 0, 0.3739], ["Mn", "9d", 0.5, 0, 0.5], ["Ni", "3a", 0, 0, 0]], "relaxed_in": "r²SCAN", "starting_structure": "a calculated one from the Alexandria database"}, "ground_state": {"method": "r²SCAN", "program": "dft", "energy_above_hull_meV_per_atom": 0, "magnetic_order": "ferrimagnetic"}, "notes_on_the_results": {"notes": ["The free electrons' plasma energy is 3.27 eV (3.1 across c and 3.5 along c). The plasmon is given for light polarised along c, where the crystal conducts best. That polarisation's ε₁ first rises through zero at 0.57 eV, but with an ε₂ of 54 that is too damped to count as a plasmon. The lowest zero that is sharp, or has little loss, is the plasmon at 16.34 eV.", "Up to 8 eV, the mean ε₂ of the transitions between bands has a local peak of 51 at 0.9 eV. For light polarised along c, the ε₂ of the transitions between bands is already over 1 at 0.3 eV, the lowest energy that is looked at, so no onset is given. A clear window, in which it stays under 1 just above the plasmon, is looked for only where the plasmon lies under 5 eV.", "The absorption of a small sphere of it in water has no strong, clear peak between 0.5 and 5 eV, but rises to 58 μm² per μm³ by 5 eV. The sphere's plasmon needs ε₁ near −3.5 and a small ε₂.", "From 0.94 eV to 1.49 eV, ε₁ is negative for one polarisation and positive for another, and that is the widest of several such stretches. But to count as hyperbolic it has to be larger in size than ε₂ in both, and no such range is 0.05 eV wide. Within that stretch it comes nearest at 1.19 eV, where ε is 4.3 + 37i across c and −4.5 + 38i along c.", "The remaining notes are on the crystal's structure and ground state.", "Learned potentials relaxed some other structures of this formula and put them higher, and DFT didn't calculate them, so one may still be lower."]}, "run_times": {"this_property": ["r²SCAN single point with independent-particle optics (6 atoms, 1,024 k-points, 60 empty bands, spin-polarised): 29 min on 4 vCPUs (AMD EPYC)."]}}